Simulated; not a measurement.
{"material": "amorphous Al₀.₉B₀.₁O₀.₆N₀.₆ on GaN", "family": "amorphous insulators on GaN and silicon carbide", "design": {"channel": "GaN", "host": "Al", "guest": "B", "share": 0.1, "nitrogen": 0.5}, "what": "one periodic stack of amorphous Al₀.₉B₀.₁O₀.₆N₀.₆ and GaN(0001), with two interfaces", "formula": "Al58Ga120B6H18N162O42", "method": "Quenched from the melt with the learned potential PET-MAD, and partly relaxed in r²SCAN with the channel's inner planes held. The barriers use this stack's line-up, HSE06 edges for the channel, and dielectric-dependent PBE0 edges for the vibrating glass. The channel is two mirrored halves, whose backs are capped with hydrogen and face each other across a gap.", "check_against_measurements": {"summary": "Barriers for holes were compared with 18 photoemission values from three groups, mostly of simple oxides on GaN. A change of insulator within one group's values was 0.63 eV off, against 1.03 eV for predicting no change, but among the metal oxides alone it was hardly better than predicting no change. Barriers for electrons failed the same check (1.6 eV off, no better than no change), and oxynitrides, the interface's own dipole and the other properties are unchecked.", "properties": {"barrier for holes": {"bar": "missed, with an error in a change of 0.63 eV, where 0.5 was allowed and predicting no change gives 1.03", "least_change_taken_as_resolved": "0.65 eV"}}, "failed": {"barrier for electrons": "an error in a change of 1.63 eV, against a bar of 0.50 and 1.60 for predicting no change"}}, "known_limit": "Against 12 measured cases on GaN and SiC, ten of this method's conduction edges were within about 0.8 eV, as often high as low. MgO's was about 3 eV too low, and that of an oxide of Al and Ti 1.5 eV too high. So a change in the barrier for electrons between insulators was no better than predicting none.", "caveats": ["By our own rule, a cell is partly crystallised if its cations' strongest Bragg peak is over half a perfect crystal's. Glassy ones have 0.15 to 0.4 of it, and some lie between.", "The hybrid's gaps of these glasses can miss those of real films by about 2 eV either way. Silica's is 9.9 eV against a measured 8.9 (Afanas'ev and Stesmans, 2000), and MgO's barriers on GaN are 2.3 eV for holes and 0.1 for electrons, against a measured 1.2 and 2.8 (Supardan and colleagues, 2019)."], "against_photoemission": "This very pair wasn't compared. In the check's Al₂O₃ on GaN, the insulator's conduction edge over the channel's valence edge is 0.13 eV above the median of 3 series of measurements (whose values span 0.8 eV), and the barrier for holes is within 0.1 eV of the median of 2 series of measurements (whose values span 0.8 eV). Nitrogen moves the valence edge, and this design may miss by another amount.", "quench_ps": 13.8, "partly_crystallised": false, "strongest_bragg_peak_of_the_cations": 0.2, "barriers_ev": {"electrons": 1.156, "holes": 0.67}, "r2scan_gap_at_one_k_point_ev": 1.301, "largest_force_left_ev_angstrom": 0.028, "structure_from_learned_potential": {"lattice_angstrom": [[9.567, 5.524, 0.0], [-9.567, 5.524, 0.0], [0.0, 0.0, 45.667]], "sites_fractional": [["Ga", 0.9992, 0.5044, 0.6129], ["Ga", 0.1632, 0.8346, 0.6127], ["Ga", 0.9859, 0.9936, 0.618], ["Ga", 0.1452, 0.3217, 0.6149], ["Ga", 0.3374, 0.6804, 0.6171], ["Ga", 0.3358, 0.174, 0.6161], ["Ga", 0.4929, 0.5036, 0.6113], ["Ga", 0.6649, 0.8374, 0.6082], ["Ga", 0.5081, 0.0087, 0.612], ["Ga", 0.6654, 0.3382, 0.6166], ["Ga", 0.8316, 0.6659, 0.6154], ["Ga", 0.8458, 0.1776, 0.6151], ["N", 0.1684, 0.6703, 0.6007], ["N", 0.3343, 0.005, 0.6019], ["N", 0.1611, 0.1618, 0.6034], ["N", 0.3202, 0.5002, 0.6023], ["N", 0.4973, 0.8383, 0.598], ["N", 0.4988, 0.3373, 0.5997], ["N", 0.6661, 0.6668, 0.5993], ["N", 0.834, 0.0063, 0.5992], ["N", 0.6759, 0.1772, 0.6007], ["N", 0.8319, 0.5028, 0.6004], ["N", 0.9962, 0.835, 0.6005], ["N", 0.0001, 0.3434, 0.5975], ["Ga", 0.1672, 0.6665, 0.5577], ["Ga", 0.3334, 0.001, 0.5579], ["Ga", 0.1659, 0.1655, 0.5588], ["Ga", 0.3301, 0.5001, 0.5583], ["Ga", 0.4984, 0.8334, 0.5562], ["Ga", 0.5004, 0.3333, 0.5575], ["Ga", 0.6675, 0.6658, 0.5567], ["Ga", 0.8352, 0.0023, 0.557], ["Ga", 0.6695, 0.1694, 0.5579], ["Ga", 0.8327, 0.5, 0.5578], ["Ga", 0.9987, 0.8336, 0.5578], ["Ga", 1.0, 0.3345, 0.5562], ["N", 0.0, 0.5, 0.5435], ["N", 0.1667, 0.8333, 0.5435], ["N", 0.0, 0.0, 0.5435], ["N", 0.1667, 0.3333, 0.5435], ["N", 0.3333, 0.6667, 0.5435], ["N", 0.3333, 0.1667, 0.5435], ["N", 0.5, 0.5, 0.5435], ["N", 0.6667, 0.8333, 0.5435], ["N", 0.5, 0.0, 0.5435], ["N", 0.6667, 0.3333, 0.5435], ["N", 0.8333, 0.6667, 0.5435], ["N", 0.8333, 0.1667, 0.5435], ["Ga", 0.0, 0.5, 0.5006], ["Ga", 0.1667, 0.8333, 0.5006], ["Ga", 0.0, 0.0, 0.5006], ["Ga", 0.1667, 0.3333, 0.5006], ["Ga", 0.3333, 0.6667, 0.5006], ["Ga", 0.3333, 0.1667, 0.5006], ["Ga", 0.5, 0.5, 0.5006], ["Ga", 0.6667, 0.8333, 0.5006], ["Ga", 0.5, 0.0, 0.5006], ["Ga", 0.6667, 0.3333, 0.5006], ["Ga", 0.8333, 0.6667, 0.5006], ["Ga", 0.8333, 0.1667, 0.5006], ["N", 0.1667, 0.6667, 0.4866], ["N", 0.3333, 1.0, 0.4866], ["N", 0.1667, 0.1667, 0.4866], ["N", 0.3333, 0.5, 0.4866], ["N", 0.5, 0.8333, 0.4866], ["N", 0.5, 0.3333, 0.4866], ["N", 0.6667, 0.6667, 0.4866], ["N", 0.8333, 1.0, 0.4866], ["N", 0.6667, 0.1667, 0.4866], ["N", 0.8333, 0.5, 0.4866], ["N", 0.0, 0.8333, 0.4866], ["N", 1.0, 0.3333, 0.4866], ["Ga", 0.1667, 0.6667, 0.4438], ["Ga", 0.3333, 1.0, 0.4438], ["Ga", 0.1667, 0.1667, 0.4438], ["Ga", 0.3333, 0.5, 0.4438], ["Ga", 0.5, 0.8333, 0.4438], ["Ga", 0.5, 0.3333, 0.4438], ["Ga", 0.6667, 0.6667, 0.4438], ["Ga", 0.8333, 1.0, 0.4438], ["Ga", 0.6667, 0.1667, 0.4438], ["Ga", 0.8333, 0.5, 0.4438], ["Ga", 0.0, 0.8333, 0.4438], ["Ga", 1.0, 0.3333, 0.4438], ["N", 0.0, 0.5, 0.4298], ["N", 0.1667, 0.8333, 0.4298], ["N", 0.0, 0.0, 0.4298], ["N", 0.1667, 0.3333, 0.4298], ["N", 0.3333, 0.6667, 0.4298], ["N", 0.3333, 0.1667, 0.4298], ["N", 0.5, 0.5, 0.4298], ["N", 0.6667, 0.8333, 0.4298], ["N", 0.5, 0.0, 0.4298], ["N", 0.6667, 0.3333, 0.4298], ["N", 0.8333, 0.6667, 0.4298], ["N", 0.8333, 0.1667, 0.4298], ["Ga", 0.0, 0.5, 0.3869], ["Ga", 0.1667, 0.8333, 0.3869], ["Ga", 0.0, 0.0, 0.3869], ["Ga", 0.1667, 0.3333, 0.3869], ["Ga", 0.3333, 0.6667, 0.3869], ["Ga", 0.3333, 0.1667, 0.3869], ["Ga", 0.5, 0.5, 0.3869], ["Ga", 0.6667, 0.8333, 0.3869], ["Ga", 0.5, 0.0, 0.3869], ["Ga", 0.6667, 0.3333, 0.3869], ["Ga", 0.8333, 0.6667, 0.3869], ["Ga", 0.8333, 0.1667, 0.3869], ["N", 0.1667, 0.6667, 0.3729], ["N", 0.3333, 1.0, 0.3729], ["N", 0.1667, 0.1667, 0.3729], ["N", 0.3333, 0.5, 0.3729], ["N", 0.5, 0.8333, 0.3729], ["N", 0.5, 0.3333, 0.3729], ["N", 0.6667, 0.6667, 0.3729], ["N", 0.8333, 1.0, 0.3729], ["N", 0.6667, 0.1667, 0.3729], ["N", 0.8333, 0.5, 0.3729], ["N", 0.0, 0.8333, 0.3729], ["N", 1.0, 0.3333, 0.3729], ["H", 0.3333, 1.0, 0.3506], ["H", 0.1667, 0.1667, 0.3506], ["H", 0.3333, 0.5, 0.3506], ["H", 0.5, 0.8333, 0.3506], ["H", 0.6667, 0.6667, 0.3506], ["H", 0.6667, 0.1667, 0.3506], ["H", 0.8333, 0.5, 0.3506], ["H", 0.0, 0.8333, 0.3506], ["H", 1.0, 0.3333, 0.3506], ["Ga", 0.0076, 0.5042, 0.0024], ["Ga", 0.171, 0.8359, 0.9998], ["Ga", 0.003, 0.0009, 0.0022], ["Ga", 0.1734, 0.335, 0.0014], ["Ga", 0.3398, 0.6699, 0.001], ["Ga", 0.3372, 0.1662, 0.0008], ["Ga", 0.5056, 0.5005, 0.9988], ["Ga", 0.6681, 0.8368, 0.9989], ["Ga", 0.5048, 0.0004, 0.999], ["Ga", 0.6727, 0.3334, 0.9957], ["Ga", 0.8388, 0.6689, 0.9999], ["Ga", 0.8382, 0.1713, 0.0011], ["N", 0.1742, 0.6727, 0.015], ["N", 0.3382, 0.0014, 0.0136], ["N", 0.1715, 0.1653, 0.0148], ["N", 0.3426, 0.5048, 0.0143], ["N", 0.5029, 0.8362, 0.0148], ["N", 0.5058, 0.3333, 0.0127], ["N", 0.6708, 0.6682, 0.0124], ["N", 0.837, 0.0017, 0.015], ["N", 0.6677, 0.1679, 0.0131], ["N", 0.835, 0.5004, 0.0136], ["N", 0.0042, 0.8338, 0.0145], ["N", 0.0065, 0.3371, 0.0159], ["Ga", 0.1679, 0.6677, 0.0573], ["Ga", 0.3342, 1.0, 0.0567], ["Ga", 0.1673, 0.1665, 0.0574], ["Ga", 0.335, 0.5011, 0.0569], ["Ga", 0.5007, 0.8341, 0.057], ["Ga", 0.5017, 0.3337, 0.056], ["Ga", 0.6671, 0.6671, 0.0561], ["Ga", 0.8333, 1.0, 0.057], ["Ga", 0.6665, 0.1672, 0.0561], ["Ga", 0.8326, 0.4993, 0.0564], ["Ga", 0.0005, 0.833, 0.0571], ["Ga", 0.0007, 0.3335, 0.0576], ["N", 0.0, 0.5, 0.0709], ["N", 0.1667, 0.8333, 0.0709], ["N", 0.0, 0.0, 0.0709], ["N", 0.1667, 0.3333, 0.0709], ["N", 0.3333, 0.6667, 0.0709], ["N", 0.3333, 0.1667, 0.0709], ["N", 0.5, 0.5, 0.0709], ["N", 0.6667, 0.8333, 0.0709], ["N", 0.5, 0.0, 0.0709], ["N", 0.6667, 0.3333, 0.0709], ["N", 0.8333, 0.6667, 0.0709], ["N", 0.8333, 0.1667, 0.0709], ["Ga", 0.0, 0.5, 0.1137], ["Ga", 0.1667, 0.8333, 0.1137], ["Ga", 0.0, 0.0, 0.1137], ["Ga", 0.1667, 0.3333, 0.1137], ["Ga", 0.3333, 0.6667, 0.1137], ["Ga", 0.3333, 0.1667, 0.1137], ["Ga", 0.5, 0.5, 0.1137], ["Ga", 0.6667, 0.8333, 0.1137], ["Ga", 0.5, 0.0, 0.1137], ["Ga", 0.6667, 0.3333, 0.1137], ["Ga", 0.8333, 0.6667, 0.1137], ["Ga", 0.8333, 0.1667, 0.1137], ["N", 0.1667, 0.6667, 0.1278], ["N", 0.3333, 1.0, 0.1278], ["N", 0.1667, 0.1667, 0.1278], ["N", 0.3333, 0.5, 0.1278], ["N", 0.5, 0.8333, 0.1278], ["N", 0.5, 0.3333, 0.1278], ["N", 0.6667, 0.6667, 0.1278], ["N", 0.8333, 1.0, 0.1278], ["N", 0.6667, 0.1667, 0.1278], ["N", 0.8333, 0.5, 0.1278], ["N", 0.0, 0.8333, 0.1278], ["N", 1.0, 0.3333, 0.1278], ["Ga", 0.1667, 0.6667, 0.1706], ["Ga", 0.3333, 1.0, 0.1706], ["Ga", 0.1667, 0.1667, 0.1706], ["Ga", 0.3333, 0.5, 0.1706], ["Ga", 0.5, 0.8333, 0.1706], ["Ga", 0.5, 0.3333, 0.1706], ["Ga", 0.6667, 0.6667, 0.1706], ["Ga", 0.8333, 1.0, 0.1706], ["Ga", 0.6667, 0.1667, 0.1706], ["Ga", 0.8333, 0.5, 0.1706], ["Ga", 0.0, 0.8333, 0.1706], ["Ga", 1.0, 0.3333, 0.1706], ["N", 0.0, 0.5, 0.1846], ["N", 0.1667, 0.8333, 0.1846], ["N", 0.0, 0.0, 0.1846], ["N", 0.1667, 0.3333, 0.1846], ["N", 0.3333, 0.6667, 0.1846], ["N", 0.3333, 0.1667, 0.1846], ["N", 0.5, 0.5, 0.1846], ["N", 0.6667, 0.8333, 0.1846], ["N", 0.5, 0.0, 0.1846], ["N", 0.6667, 0.3333, 0.1846], ["N", 0.8333, 0.6667, 0.1846], ["N", 0.8333, 0.1667, 0.1846], ["Ga", 0.0, 0.5, 0.2275], ["Ga", 0.1667, 0.8333, 0.2275], ["Ga", 0.0, 0.0, 0.2275], ["Ga", 0.1667, 0.3333, 0.2275], ["Ga", 0.3333, 0.6667, 0.2275], ["Ga", 0.3333, 0.1667, 0.2275], ["Ga", 0.5, 0.5, 0.2275], ["Ga", 0.6667, 0.8333, 0.2275], ["Ga", 0.5, 0.0, 0.2275], ["Ga", 0.6667, 0.3333, 0.2275], ["Ga", 0.8333, 0.6667, 0.2275], ["Ga", 0.8333, 0.1667, 0.2275], ["N", 0.1667, 0.6667, 0.2415], ["N", 0.3333, 1.0, 0.2415], ["N", 0.1667, 0.1667, 0.2415], ["N", 0.3333, 0.5, 0.2415], ["N", 0.5, 0.8333, 0.2415], ["N", 0.5, 0.3333, 0.2415], ["N", 0.6667, 0.6667, 0.2415], ["N", 0.8333, 1.0, 0.2415], ["N", 0.6667, 0.1667, 0.2415], ["N", 0.8333, 0.5, 0.2415], ["N", 0.0, 0.8333, 0.2415], ["N", 1.0, 0.3333, 0.2415], ["H", 0.3333, 1.0, 0.2638], ["H", 0.1667, 0.1667, 0.2638], ["H", 0.3333, 0.5, 0.2638], ["H", 0.5, 0.8333, 0.2638], ["H", 0.6667, 0.6667, 0.2638], ["H", 0.6667, 0.1667, 0.2638], ["H", 0.8333, 0.5, 0.2638], ["H", 0.0, 0.8333, 0.2638], ["H", 1.0, 0.3333, 0.2638], ["Al", 0.7428, 0.7402, 0.7671], ["Al", 0.748, 0.8575, 0.8291], ["N", 0.5153, 0.4292, 0.7077], ["Al", 0.4066, 0.6076, 0.7686], ["O", 0.9106, 0.2766, 0.7097], ["O", 0.3869, 0.2117, 0.6559], ["N", 0.1831, 0.3352, 0.961], ["O", 0.589, 0.0567, 0.8547], ["Al", 0.0087, 0.9879, 0.7305], ["O", 0.9604, 0.207, 0.7581], ["Al", 0.4718, 0.5309, 0.8268], ["Al", 0.8733, 0.5184, 0.9458], ["Al", 0.7639, 0.6195, 0.8214], ["N", 0.029, 0.5151, 0.961], ["O", 0.8648, 0.1766, 0.8608], ["O", 0.6371, 0.3236, 0.8549], ["N", 0.4545, 0.196, 0.801], ["N", 0.2188, 0.4609, 0.6848], ["N", 0.3657, 0.3484, 0.8445], ["N", 0.5995, 0.5237, 0.8024], ["Al", 0.5061, 0.8426, 0.9427], ["Al", 0.4885, 0.1338, 0.6735], ["Al", 0.539, 0.1716, 0.744], ["Al", 0.1835, 0.4727, 0.8286], ["N", 0.3549, 0.443, 0.7464], ["O", 0.3297, 0.158, 0.9575], ["O", 0.326, 0.9938, 0.9043], ["N", 0.6835, 0.2198, 0.9074], ["Al", 0.8036, 0.5082, 0.7408], ["Al", 0.744, 0.7631, 0.6677], ["N", 0.062, 0.4986, 0.8044], ["Al", 0.2723, 0.8123, 0.6757], ["Al", 0.5429, 0.5001, 0.9213], ["O", 0.8939, 0.5085, 0.7072], ["B", 0.9723, 0.2138, 0.7269], ["O", 0.3303, 0.7206, 0.7566], ["Al", 0.7212, 0.2207, 0.8682], ["Al", 0.0695, 0.3693, 0.779], ["Al", 0.5623, 0.895, 0.6698], ["Al", 0.1831, 0.0046, 0.8799], ["N", 0.0763, 0.8671, 0.8503], ["B", 0.3421, 0.761, 0.7268], ["Al", 0.7258, 0.1419, 0.7138], ["Al", 0.8149, 0.194, 0.9246], ["B", 0.6631, 0.315, 0.9257], ["O", 0.1578, 0.0763, 0.8042], ["O", 0.8906, 0.4195, 0.8614], ["Al", 0.7982, 0.0357, 0.7688], ["Al", 0.0435, 0.6441, 0.7913], ["Al", 0.3391, 0.8676, 0.7778], ["Al", 0.1843, 0.2044, 0.8311], ["Al", 0.8297, 0.4946, 0.6703], ["Al", 0.4288, 0.7552, 0.827], ["O", 0.6278, 0.4076, 0.9095], ["N", 0.8729, 0.1817, 0.9612], ["O", 0.9738, 0.4786, 0.6548], ["N", 0.8346, 0.6611, 0.6588], ["Al", 0.8879, 0.4246, 0.8223], ["O", 0.4292, 0.2665, 0.7494], ["N", 0.7796, 0.2494, 0.8059], ["Al", 0.7596, 0.4705, 0.8799], ["Al", 0.2965, 0.1103, 0.7768], ["O", 0.1741, 0.6389, 0.9095], ["N", 0.6649, 0.8662, 0.959], ["O", 0.8739, 0.674, 0.9581], ["O", 0.3382, 0.0598, 0.8531], ["O", 0.9846, 0.3365, 0.9135], ["O", 0.3452, 0.7032, 0.9597], ["O", 0.4774, 0.5076, 0.652], ["O", 0.6477, 0.823, 0.648], ["N", 0.6965, 0.3427, 0.762], ["O", 0.0402, 0.8695, 0.708], ["Al", 0.4586, 0.2377, 0.8399], ["N", 0.6572, 0.3513, 0.6583], ["Al", 0.3327, 0.004, 0.9433], ["N", 0.5656, 0.7212, 0.8435], ["O", 0.9021, 0.5374, 0.907], ["N", 0.6935, 0.1211, 0.7556], ["O", 0.0238, 0.8784, 0.9059], ["N", 0.213, 0.7385, 0.7139], ["Al", 0.9178, 0.7985, 0.8734], ["O", 0.549, 0.0338, 0.6523], ["O", 0.7924, 0.6233, 0.8607], ["O", 0.3753, 0.0072, 0.7528], ["Al", 0.5637, 0.3648, 0.784], ["N", 0.4641, 0.9032, 0.8044], ["O", 0.8791, 0.5675, 0.8099], ["O", 0.5804, 0.7417, 0.7607], ["N", 0.932, 0.9366, 0.659], ["O", 0.4872, 0.461, 0.9583], ["O", 0.1164, 0.4565, 0.7431], ["Al", 0.8973, 0.1781, 0.823], ["N", 0.3219, 0.7905, 0.8554], ["Al", 0.0093, 0.8399, 0.944], ["O", 0.476, 0.9866, 0.9569], ["N", 0.1251, 0.1495, 0.8721], ["Al", 0.244, 0.8788, 0.8361], ["Al", 0.4052, 0.592, 0.6749], ["Al", 0.6492, 0.8374, 0.7236], ["Al", 0.5118, 0.3829, 0.669], ["Al", 0.6273, 0.7841, 0.8828], ["O", 0.4717, 0.8225, 0.7142], ["B", 0.6176, 0.5778, 0.7153], ["N", 0.1718, 0.8418, 0.9568], ["N", 0.7683, 0.0086, 0.8085], ["B", 0.4323, 0.3806, 0.7338], ["N", 0.0853, 0.2822, 0.8143], ["N", 0.7095, 0.3567, 0.9551], ["O", 0.1317, 0.7971, 0.6531], ["Al", 0.0315, 0.4839, 0.8915], ["Al", 0.2611, 0.3474, 0.8784], ["O", 0.6225, 0.6568, 0.9052], ["N", 0.0411, 0.1555, 0.7117], ["N", 0.3484, 0.5766, 0.8073], ["B", 0.7341, 0.2438, 0.7748], ["N", 0.488, 0.8249, 0.9013], ["Al", 0.0368, 0.3741, 0.6719], ["Al", 0.0414, 0.8932, 0.8114], ["Al", 0.4412, 0.9505, 0.8796], ["N", 0.9724, 0.218, 0.649], ["N", 0.8195, 0.8922, 0.8669], ["N", 0.3782, 0.7367, 0.6584], ["N", 0.8288, 0.9148, 0.7461], ["N", 0.3356, 0.989, 0.6896], ["Al", 0.0042, 0.8254, 0.6705], ["Al", 0.2139, 0.3961, 0.7207], ["Al", 0.3181, 0.3128, 0.9472], ["O", 0.5958, 0.1848, 0.7072], ["O", 0.9739, 0.9654, 0.9608], ["Al", 0.6198, 0.0515, 0.8156], ["N", 0.7251, 0.9957, 0.6947], ["Al", 0.8394, 0.0022, 0.95], ["O", 0.9787, 0.6055, 0.7557], ["Al", 0.0628, 0.5745, 0.7263], ["Al", 0.9163, 0.0768, 0.6773], ["Al", 0.1809, 0.6783, 0.9472], ["O", 0.1667, 0.0262, 0.7483], ["Al", 0.0377, 0.3519, 0.9511], ["N", 0.6077, 0.6864, 0.6981], ["Al", 0.93, 0.0736, 0.8796], ["Al", 0.2243, 0.9368, 0.7211], ["N", 0.1701, 0.8295, 0.7969], ["N", 0.846, 0.7952, 0.8042], ["Al", 0.3115, 0.6743, 0.885], ["N", 0.2058, 0.4856, 0.8696], ["O", 0.843, 0.0537, 0.9129], ["O", 0.3625, 0.373, 0.9103], ["N", 0.7161, 0.6073, 0.7388]]}, "structure_after_r2scan": {"lattice_angstrom": [[9.567, 5.524, 0.0], [-9.567, 5.524, 0.0], [0.0, 0.0, 45.667]], "sites_fractional": [["Ga", 0.9984, 0.5022, 0.613], ["Ga", 0.1621, 0.8323, 0.6129], ["Ga", 0.9843, 0.9912, 0.6183], ["Ga", 0.1461, 0.3206, 0.6147], ["Ga", 0.3366, 0.6785, 0.6171], ["Ga", 0.3354, 0.1714, 0.6161], ["Ga", 0.4922, 0.5014, 0.6114], ["Ga", 0.6637, 0.8353, 0.6086], ["Ga", 0.5073, 0.0066, 0.6123], ["Ga", 0.6643, 0.3361, 0.6167], ["Ga", 0.831, 0.6638, 0.6156], ["Ga", 0.8446, 0.1751, 0.6154], ["N", 0.1674, 0.6683, 0.6006], ["N", 0.3335, 0.0027, 0.6018], ["N", 0.1606, 0.1601, 0.6035], ["N", 0.3202, 0.4989, 0.6021], ["N", 0.4968, 0.8368, 0.5982], ["N", 0.4977, 0.3354, 0.5997], ["N", 0.6654, 0.6652, 0.5994], ["N", 0.8328, 0.004, 0.5994], ["N", 0.6749, 0.1751, 0.6008], ["N", 0.8315, 0.5011, 0.6004], ["N", 0.9956, 0.8333, 0.6006], ["N", 0.9996, 0.3411, 0.5977], ["Ga", 0.1672, 0.6662, 0.5578], ["Ga", 0.3334, 0.0007, 0.558], ["Ga", 0.1657, 0.1652, 0.5588], ["Ga", 0.3301, 0.5, 0.5583], ["Ga", 0.4984, 0.8333, 0.5564], ["Ga", 0.5003, 0.3332, 0.5575], ["Ga", 0.6675, 0.6657, 0.5569], ["Ga", 0.8349, 0.0021, 0.5573], ["Ga", 0.6694, 0.1691, 0.558], ["Ga", 0.8326, 0.4999, 0.5578], ["Ga", 0.9986, 0.8335, 0.558], ["Ga", 0.9999, 0.3344, 0.5563], ["N", 0.0, 0.5, 0.5435], ["N", 0.1667, 0.8333, 0.5435], ["N", 0.0, 0.0, 0.5435], ["N", 0.1667, 0.3333, 0.5435], ["N", 0.3333, 0.6667, 0.5435], ["N", 0.3333, 0.1667, 0.5435], ["N", 0.5, 0.5, 0.5435], ["N", 0.6667, 0.8333, 0.5435], ["N", 0.5, 0.0, 0.5435], ["N", 0.6667, 0.3333, 0.5435], ["N", 0.8333, 0.6667, 0.5435], ["N", 0.8333, 0.1667, 0.5435], ["Ga", 0.0, 0.5, 0.5006], ["Ga", 0.1667, 0.8333, 0.5006], ["Ga", 0.0, 0.0, 0.5006], ["Ga", 0.1667, 0.3333, 0.5006], ["Ga", 0.3333, 0.6667, 0.5006], ["Ga", 0.3333, 0.1667, 0.5006], ["Ga", 0.5, 0.5, 0.5006], ["Ga", 0.6667, 0.8333, 0.5006], ["Ga", 0.5, 0.0, 0.5006], ["Ga", 0.6667, 0.3333, 0.5006], ["Ga", 0.8333, 0.6667, 0.5006], ["Ga", 0.8333, 0.1667, 0.5006], ["N", 0.1667, 0.6667, 0.4866], ["N", 0.3333, 1.0, 0.4866], ["N", 0.1667, 0.1667, 0.4866], ["N", 0.3333, 0.5, 0.4866], ["N", 0.5, 0.8333, 0.4866], ["N", 0.5, 0.3333, 0.4866], ["N", 0.6667, 0.6667, 0.4866], ["N", 0.8333, 1.0, 0.4866], ["N", 0.6667, 0.1667, 0.4866], ["N", 0.8333, 0.5, 0.4866], ["N", 0.0, 0.8333, 0.4866], ["N", 1.0, 0.3333, 0.4866], ["Ga", 0.1667, 0.6667, 0.4438], ["Ga", 0.3333, 1.0, 0.4438], ["Ga", 0.1667, 0.1667, 0.4438], ["Ga", 0.3333, 0.5, 0.4438], ["Ga", 0.5, 0.8333, 0.4438], ["Ga", 0.5, 0.3333, 0.4438], ["Ga", 0.6667, 0.6667, 0.4438], ["Ga", 0.8333, 1.0, 0.4438], ["Ga", 0.6667, 0.1667, 0.4438], ["Ga", 0.8333, 0.5, 0.4438], ["Ga", 0.0, 0.8333, 0.4438], ["Ga", 1.0, 0.3333, 0.4438], ["N", 0.0, 0.5, 0.4298], ["N", 0.1667, 0.8333, 0.4298], ["N", 0.0, 0.0, 0.4298], ["N", 0.1667, 0.3333, 0.4298], ["N", 0.3333, 0.6667, 0.4298], ["N", 0.3333, 0.1667, 0.4298], ["N", 0.5, 0.5, 0.4298], ["N", 0.6667, 0.8333, 0.4298], ["N", 0.5, 0.0, 0.4298], ["N", 0.6667, 0.3333, 0.4298], ["N", 0.8333, 0.6667, 0.4298], ["N", 0.8333, 0.1667, 0.4298], ["Ga", 0.0, 0.5, 0.3869], ["Ga", 0.1667, 0.8333, 0.3869], ["Ga", 0.0, 0.0, 0.3869], ["Ga", 0.1667, 0.3333, 0.3869], ["Ga", 0.3333, 0.6667, 0.3869], ["Ga", 0.3333, 0.1667, 0.3869], ["Ga", 0.5, 0.5, 0.3869], ["Ga", 0.6667, 0.8333, 0.3869], ["Ga", 0.5, 0.0, 0.3869], ["Ga", 0.6667, 0.3333, 0.3869], ["Ga", 0.8333, 0.6667, 0.3869], ["Ga", 0.8333, 0.1667, 0.3869], ["N", 0.1667, 0.6667, 0.3729], ["N", 0.3333, 1.0, 0.3729], ["N", 0.1667, 0.1667, 0.3729], ["N", 0.3333, 0.5, 0.3729], ["N", 0.5, 0.8333, 0.3729], ["N", 0.5, 0.3333, 0.3729], ["N", 0.6667, 0.6667, 0.3729], ["N", 0.8333, 1.0, 0.3729], ["N", 0.6667, 0.1667, 0.3729], ["N", 0.8333, 0.5, 0.3729], ["N", 0.0, 0.8333, 0.3729], ["N", 1.0, 0.3333, 0.3729], ["H", 0.3333, 1.0, 0.3506], ["H", 0.1667, 0.1667, 0.3506], ["H", 0.3333, 0.5, 0.3506], ["H", 0.5, 0.8333, 0.3506], ["H", 0.6667, 0.6667, 0.3506], ["H", 0.6667, 0.1667, 0.3506], ["H", 0.8333, 0.5, 0.3506], ["H", 0.0, 0.8333, 0.3506], ["H", 1.0, 0.3333, 0.3506], ["Ga", 0.0045, 0.5002, 0.0024], ["Ga", 0.1681, 0.832, 0.9998], ["Ga", 0.0002, 0.9972, 0.0021], ["Ga", 0.1706, 0.3314, 0.0014], ["Ga", 0.3371, 0.6666, 0.001], ["Ga", 0.3349, 0.1626, 0.0008], ["Ga", 0.5025, 0.4965, 0.9987], ["Ga", 0.6646, 0.8326, 0.9989], ["Ga", 0.502, 0.9968, 0.999], ["Ga", 0.6699, 0.3298, 0.9959], ["Ga", 0.836, 0.6649, 0.0], ["Ga", 0.8353, 0.1672, 0.001], ["N", 0.1716, 0.6691, 0.0149], ["N", 0.3357, 0.998, 0.0136], ["N", 0.1691, 0.1617, 0.0147], ["N", 0.3402, 0.5018, 0.0142], ["N", 0.5001, 0.8331, 0.0148], ["N", 0.5031, 0.3299, 0.0128], ["N", 0.6682, 0.6642, 0.0124], ["N", 0.8345, 0.9978, 0.015], ["N", 0.6652, 0.1643, 0.0132], ["N", 0.8326, 0.497, 0.0137], ["N", 0.0016, 0.8304, 0.0145], ["N", 0.0039, 0.3335, 0.0158], ["Ga", 0.1677, 0.6674, 0.0572], ["Ga", 0.3339, 0.9996, 0.0566], ["Ga", 0.167, 0.166, 0.0573], ["Ga", 0.3347, 0.5008, 0.0568], ["Ga", 0.5003, 0.8339, 0.0569], ["Ga", 0.5013, 0.3332, 0.056], ["Ga", 0.6667, 0.6665, 0.056], ["Ga", 0.833, 0.9997, 0.057], ["Ga", 0.6661, 0.1667, 0.0561], ["Ga", 0.8323, 0.499, 0.0564], ["Ga", 0.0002, 0.8326, 0.0571], ["Ga", 0.0004, 0.3331, 0.0575], ["N", 0.0, 0.5, 0.0709], ["N", 0.1667, 0.8333, 0.0709], ["N", 0.0, 0.0, 0.0709], ["N", 0.1667, 0.3333, 0.0709], ["N", 0.3333, 0.6667, 0.0709], ["N", 0.3333, 0.1667, 0.0709], ["N", 0.5, 0.5, 0.0709], ["N", 0.6667, 0.8333, 0.0709], ["N", 0.5, 0.0, 0.0709], ["N", 0.6667, 0.3333, 0.0709], ["N", 0.8333, 0.6667, 0.0709], ["N", 0.8333, 0.1667, 0.0709], ["Ga", 0.0, 0.5, 0.1137], ["Ga", 0.1667, 0.8333, 0.1137], ["Ga", 0.0, 0.0, 0.1137], ["Ga", 0.1667, 0.3333, 0.1137], ["Ga", 0.3333, 0.6667, 0.1137], ["Ga", 0.3333, 0.1667, 0.1137], ["Ga", 0.5, 0.5, 0.1137], ["Ga", 0.6667, 0.8333, 0.1137], ["Ga", 0.5, 0.0, 0.1137], ["Ga", 0.6667, 0.3333, 0.1137], ["Ga", 0.8333, 0.6667, 0.1137], ["Ga", 0.8333, 0.1667, 0.1137], ["N", 0.1667, 0.6667, 0.1278], ["N", 0.3333, 1.0, 0.1278], ["N", 0.1667, 0.1667, 0.1278], ["N", 0.3333, 0.5, 0.1278], ["N", 0.5, 0.8333, 0.1278], ["N", 0.5, 0.3333, 0.1278], ["N", 0.6667, 0.6667, 0.1278], ["N", 0.8333, 1.0, 0.1278], ["N", 0.6667, 0.1667, 0.1278], ["N", 0.8333, 0.5, 0.1278], ["N", 0.0, 0.8333, 0.1278], ["N", 1.0, 0.3333, 0.1278], ["Ga", 0.1667, 0.6667, 0.1706], ["Ga", 0.3333, 1.0, 0.1706], ["Ga", 0.1667, 0.1667, 0.1706], ["Ga", 0.3333, 0.5, 0.1706], ["Ga", 0.5, 0.8333, 0.1706], ["Ga", 0.5, 0.3333, 0.1706], ["Ga", 0.6667, 0.6667, 0.1706], ["Ga", 0.8333, 1.0, 0.1706], ["Ga", 0.6667, 0.1667, 0.1706], ["Ga", 0.8333, 0.5, 0.1706], ["Ga", 0.0, 0.8333, 0.1706], ["Ga", 1.0, 0.3333, 0.1706], ["N", 0.0, 0.5, 0.1846], ["N", 0.1667, 0.8333, 0.1846], ["N", 0.0, 0.0, 0.1846], ["N", 0.1667, 0.3333, 0.1846], ["N", 0.3333, 0.6667, 0.1846], ["N", 0.3333, 0.1667, 0.1846], ["N", 0.5, 0.5, 0.1846], ["N", 0.6667, 0.8333, 0.1846], ["N", 0.5, 0.0, 0.1846], ["N", 0.6667, 0.3333, 0.1846], ["N", 0.8333, 0.6667, 0.1846], ["N", 0.8333, 0.1667, 0.1846], ["Ga", 0.0, 0.5, 0.2275], ["Ga", 0.1667, 0.8333, 0.2275], ["Ga", 0.0, 0.0, 0.2275], ["Ga", 0.1667, 0.3333, 0.2275], ["Ga", 0.3333, 0.6667, 0.2275], ["Ga", 0.3333, 0.1667, 0.2275], ["Ga", 0.5, 0.5, 0.2275], ["Ga", 0.6667, 0.8333, 0.2275], ["Ga", 0.5, 0.0, 0.2275], ["Ga", 0.6667, 0.3333, 0.2275], ["Ga", 0.8333, 0.6667, 0.2275], ["Ga", 0.8333, 0.1667, 0.2275], ["N", 0.1667, 0.6667, 0.2415], ["N", 0.3333, 1.0, 0.2415], ["N", 0.1667, 0.1667, 0.2415], ["N", 0.3333, 0.5, 0.2415], ["N", 0.5, 0.8333, 0.2415], ["N", 0.5, 0.3333, 0.2415], ["N", 0.6667, 0.6667, 0.2415], ["N", 0.8333, 1.0, 0.2415], ["N", 0.6667, 0.1667, 0.2415], ["N", 0.8333, 0.5, 0.2415], ["N", 0.0, 0.8333, 0.2415], ["N", 1.0, 0.3333, 0.2415], ["H", 0.3333, 1.0, 0.2638], ["H", 0.1667, 0.1667, 0.2638], ["H", 0.3333, 0.5, 0.2638], ["H", 0.5, 0.8333, 0.2638], ["H", 0.6667, 0.6667, 0.2638], ["H", 0.6667, 0.1667, 0.2638], ["H", 0.8333, 0.5, 0.2638], ["H", 0.0, 0.8333, 0.2638], ["H", 1.0, 0.3333, 0.2638], ["Al", 0.7372, 0.7303, 0.7668], ["Al", 0.74, 0.8449, 0.8291], ["N", 0.5076, 0.42, 0.7076], ["Al", 0.4001, 0.5964, 0.7687], ["O", 0.9017, 0.2657, 0.71], ["O", 0.3845, 0.2044, 0.6559], ["N", 0.1776, 0.3282, 0.961], ["O", 0.5806, 0.045, 0.8549], ["Al", 0.0042, 0.9816, 0.7307], ["O", 0.9518, 0.1963, 0.7585], ["Al", 0.4636, 0.5183, 0.8268], ["Al", 0.8678, 0.5113, 0.9457], ["Al", 0.7555, 0.6067, 0.8214], ["N", 0.0239, 0.508, 0.9609], ["O", 0.8565, 0.1647, 0.8608], ["O", 0.6285, 0.3115, 0.8551], ["N", 0.4476, 0.1839, 0.8011], ["N", 0.2141, 0.4527, 0.6847], ["N", 0.3572, 0.3357, 0.8445], ["N", 0.5912, 0.5106, 0.8024], ["Al", 0.5013, 0.8354, 0.9425], ["Al", 0.4802, 0.123, 0.6742], ["Al", 0.5321, 0.1604, 0.7444], ["Al", 0.1762, 0.4609, 0.8288], ["N", 0.3479, 0.4311, 0.7464], ["O", 0.3252, 0.1508, 0.9575], ["O", 0.3189, 0.9836, 0.9043], ["N", 0.6781, 0.2108, 0.9077], ["Al", 0.7966, 0.4966, 0.741], ["Al", 0.7404, 0.758, 0.6679], ["N", 0.0541, 0.4857, 0.8046], ["Al", 0.2667, 0.804, 0.6761], ["Al", 0.5356, 0.4893, 0.9212], ["O", 0.8894, 0.4998, 0.7073], ["B", 0.9656, 0.2061, 0.7273], ["O", 0.3236, 0.7094, 0.7567], ["Al", 0.7128, 0.2088, 0.8683], ["Al", 0.0642, 0.3579, 0.7791], ["Al", 0.5564, 0.8877, 0.6704], ["Al", 0.1748, 0.993, 0.8797], ["N", 0.0674, 0.8538, 0.8505], ["B", 0.3356, 0.7503, 0.727], ["Al", 0.7181, 0.1325, 0.7142], ["Al", 0.8103, 0.1849, 0.9245], ["B", 0.6569, 0.3053, 0.9259], ["O", 0.1508, 0.0635, 0.8046], ["O", 0.8831, 0.4083, 0.8615], ["Al", 0.7908, 0.0248, 0.7689], ["Al", 0.0359, 0.6314, 0.7916], ["Al", 0.3327, 0.8559, 0.7782], ["Al", 0.1761, 0.1921, 0.8312], ["Al", 0.8275, 0.4904, 0.6704], ["Al", 0.4215, 0.7433, 0.827], ["O", 0.6212, 0.3974, 0.9096], ["N", 0.8683, 0.1736, 0.9612], ["O", 0.9717, 0.4746, 0.6545], ["N", 0.8323, 0.657, 0.659], ["Al", 0.88, 0.4124, 0.8225], ["O", 0.4252, 0.2572, 0.7495], ["N", 0.7711, 0.2368, 0.8062], ["Al", 0.7519, 0.459, 0.8799], ["Al", 0.2899, 0.0992, 0.7773], ["O", 0.1672, 0.6301, 0.9094], ["N", 0.6596, 0.8586, 0.959], ["O", 0.8702, 0.6672, 0.9583], ["O", 0.3291, 0.0467, 0.853], ["O", 0.9785, 0.3283, 0.9137], ["O", 0.3402, 0.6969, 0.9598], ["O", 0.4732, 0.5003, 0.652], ["O", 0.6441, 0.8184, 0.6482], ["N", 0.6907, 0.3316, 0.7623], ["O", 0.0353, 0.8627, 0.7082], ["Al", 0.4504, 0.2249, 0.8401], ["N", 0.6558, 0.3486, 0.6582], ["Al", 0.3278, 0.9968, 0.9432], ["N", 0.558, 0.7091, 0.8435], ["O", 0.8951, 0.528, 0.9069], ["N", 0.6841, 0.1088, 0.7558], ["O", 0.016, 0.8668, 0.9059], ["N", 0.2068, 0.7286, 0.7141], ["Al", 0.909, 0.7862, 0.8735], ["O", 0.5441, 0.0273, 0.6525], ["O", 0.7835, 0.6114, 0.8606], ["O", 0.3678, 0.9957, 0.7531], ["Al", 0.5567, 0.3524, 0.7842], ["N", 0.4608, 0.8903, 0.8039], ["O", 0.8717, 0.5556, 0.8102], ["O", 0.5739, 0.7294, 0.7603], ["N", 0.9284, 0.9318, 0.6592], ["O", 0.4804, 0.4531, 0.9584], ["O", 0.1091, 0.4441, 0.7431], ["Al", 0.8903, 0.1666, 0.8231], ["N", 0.3139, 0.7784, 0.8552], ["Al", 0.0042, 0.8324, 0.944], ["O", 0.4706, 0.9794, 0.9571], ["N", 0.1173, 0.1376, 0.8721], ["Al", 0.2336, 0.8653, 0.8365], ["Al", 0.4005, 0.5843, 0.6751], ["Al", 0.6423, 0.8274, 0.7238], ["Al", 0.5086, 0.376, 0.6691], ["Al", 0.6192, 0.7727, 0.8827], ["O", 0.4654, 0.8118, 0.7143], ["B", 0.6119, 0.5688, 0.7152], ["N", 0.1671, 0.8349, 0.9568], ["N", 0.762, 0.9968, 0.8085], ["B", 0.4267, 0.3702, 0.734], ["N", 0.0786, 0.2705, 0.8143], ["N", 0.7047, 0.3501, 0.9552], ["O", 0.128, 0.7918, 0.653], ["Al", 0.0244, 0.4747, 0.8914], ["Al", 0.2533, 0.3355, 0.8785], ["O", 0.6143, 0.6458, 0.9051], ["N", 0.0377, 0.1508, 0.7122], ["N", 0.3405, 0.5643, 0.8073], ["B", 0.7265, 0.2318, 0.7751], ["N", 0.4808, 0.8148, 0.9012], ["Al", 0.032, 0.3686, 0.672], ["Al", 0.0332, 0.8802, 0.8115], ["Al", 0.4323, 0.9387, 0.8794], ["N", 0.9648, 0.2119, 0.6495], ["N", 0.8114, 0.8805, 0.8669], ["N", 0.3736, 0.7299, 0.6585], ["N", 0.8227, 0.9052, 0.7459], ["N", 0.3289, 0.9793, 0.6899], ["Al", 0.0015, 0.821, 0.6708], ["Al", 0.2074, 0.3838, 0.7204], ["Al", 0.3118, 0.3044, 0.9472], ["O", 0.5891, 0.176, 0.7073], ["O", 0.9696, 0.9584, 0.9608], ["Al", 0.6135, 0.0388, 0.8159], ["N", 0.7189, 0.9871, 0.6951], ["Al", 0.8339, 0.9937, 0.95], ["O", 0.9712, 0.5939, 0.756], ["Al", 0.0573, 0.5648, 0.7268], ["Al", 0.911, 0.0715, 0.6777], ["Al", 0.1759, 0.6711, 0.947], ["O", 0.1615, 0.0188, 0.7484], ["Al", 0.0321, 0.3445, 0.9512], ["N", 0.6029, 0.6776, 0.6979], ["Al", 0.9219, 0.062, 0.8795], ["Al", 0.2198, 0.929, 0.7216], ["N", 0.1631, 0.8173, 0.7971], ["N", 0.8381, 0.7828, 0.804], ["Al", 0.304, 0.6631, 0.8851], ["N", 0.1987, 0.4745, 0.8698], ["O", 0.8376, 0.0444, 0.913], ["O", 0.3556, 0.3622, 0.9102], ["N", 0.7086, 0.5953, 0.7387]]}, "definitions": "The barrier for holes is the channel's valence edge less the insulator's, and that for electrons is the insulator's conduction edge less the channel's. By our own rule, the glass's valence edge passes over one filled level for every 20 anions, which in oxides usually puts it 0.2 to 0.7 eV under the highest, and with nitrogen can put it further. Its conduction edge passes over up to as many empty levels that are spread over fewer than ten atoms.", "run_times": ["r²SCAN and HSE06 on the channel's crystal (4 atoms): 11 s on 16 vCPUs (Intel Xeon).", "melt, quench and vibrations of the glass with PET-MAD, 6 runs (132 atoms): 3,416 to 4,299 s each on 4 vCPUs (AMD EPYC).", "r²SCAN relaxation of the glass in the DFT code, 6 runs (132 atoms): 157 to 301 s each on 16 vCPUs (AMD EPYC, Intel Xeon).", "levels of the glass in the DFT code, once with HSE06 and twice with dielectric-dependent PBE0, 6 runs (132 atoms): 135 to 300 s each on 16 vCPUs (AMD EPYC, Intel Xeon).", "melt and quench of the insulator on the channel with PET-MAD, 10 runs (316 atoms): 812 to 3,487 s each on 16 vCPUs (AMD EPYC, Intel Xeon).", "r²SCAN relaxation of the stack in the DFT code, 10 runs (406 atoms): 387 to 1,440 s each on 16 vCPUs (AMD EPYC, Intel Xeon)."]}